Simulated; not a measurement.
{"formula": "BaAl2Si2O8", "space_group": "P2_1/c", "property": "lattice thermal conductivity", "of": {"temperature_K": 600}, "method": {"name": "the phonons' Boltzmann equation with three-phonon, four-phonon and isotope scattering, and wave-like tunnelling between branches, on forces from r²SCAN", "program": "The DFT code, phono3py 4.13 and FourPhonon 1.3, with our own scripts for the force constants", "known_error": "In our test of r²SCAN near 300 K on 44 crystals that are bonded in three dimensions, it lay typically 13% above single crystals' measured values and 50% above polycrystals', and one in ten was off by a factor of 2."}, "notes": ["The conductivity is a mean over directions, for the perfect lattice as it is at 0 K, whether or not that survives to this temperature.", "The force constants were fitted to the forces in 70 randomly displaced supercells, with Born charges found by perturbation theory with r²SCAN.", "The strongest bonds set the cubic forces' share, which says little of a loosely held atom.", "The carriers' medians are weighted by the heat that each mode carries, and that of the free path needn't be the product of the other two. These medians follow whichever modes still carry the heat, so more scattering can raise them.", "Branches are counted from the lowest at each wavevector.", "The phonons' mesh has 75 wavevectors, and a listed mode's share of the heat is that of all its equivalent wavevectors together. The modes nearest Γ also stand for the longer waves that the mesh misses, so their shares, and those of the lowest frequencies, depend on the mesh.", "Tunnelling between branches is in the conductivity, and is left out of the shares of the heat and of the medians.", "An element's sites are numbered in the order in which the structure lists them.", "Wavevectors q are in the reciprocal axes of the conventional cell.", "The remaining notes are on the crystal's structure and ground state.", "The gap in r²SCAN is typically 20 to 30% too narrow, by our tests."], "structure": {"cell": {"a": 8.588, "b": 9.606, "c": 9.078, "beta": 90.17}, "sites": [["Ba", "4e", 0.249, 0.0887, 0.1028], ["Al", "4e", 0.0724, 0.6932, 0.0638], ["Al", "4e", 0.4306, 0.0785, 0.7246], ["Si", "4e", 0.0628, 0.0834, 0.7321], ["Si", "4e", 0.4409, 0.6988, 0.0684], ["O", "4e", 0.0039, 0.5727, 0.1945], ["O", "4e", 0.0456, 0.6364, 0.6315], ["O", "4e", 0.0502, 0.1849, 0.5905], ["O", "4e", 0.2408, 0.0885, 0.794], ["O", "4e", 0.265, 0.6646, 0.0199], ["O", "4e", 0.4404, 0.1846, 0.57], ["O", "4e", 0.4558, 0.6407, 0.6278], ["O", "4e", 0.4993, 0.5903, 0.1962]], "relaxed_in": "r²SCAN", "starting_structure": "a measured one from the Crystallography Open Database"}, "values": {"conductivity_W_per_m_K": 2.1, "conductivity_by_axis_W_per_m_K": {"a": 2.3, "b": 2.0, "c": 2.1}, "isotopically_pure_conductivity_W_per_m_K": 2.1, "conductivity_in_100_nm_grains_W_per_m_K": 1.8, "conductivity_by_axis_within_one_100_nm_grain_W_per_m_K": {"a": 2.0, "b": 1.8, "c": 1.7}, "frequency_below_which_heat_is_carried_in_100_nm_grains_cm-1": {"50%": 59, "90%": 436}, "percent_of_heat_by_the_lowest_three_branches_in_100_nm_grains": 56, "lattice_thermal_diffusivity_mm2_per_s": 0.86, "isochoric_heat_capacity_MJ_per_m3_K": 2.49, "heat_carriers": {"median_free_path_nm": 17, "median_speed_km_per_s": 2.8, "median_lifetime_ps": 5.9, "percent_of_heat_capacity_that_carries_half_the_heat": 0.51}, "frequency_below_which_heat_is_carried_cm-1": {"50%": 48, "90%": 366}, "percent_of_heat_by_frequency_cm-1": {"0 to 100": 72, "100 to 200": 9, "200 to 300": 6, "300 to 400": 4, "400 to 500": 2, "500 to 600": 2, "over 600": 4}, "percent_of_heat_by_branch": {"1": 28, "2": 28, "3": 9, "4": 1, "5": 0, "6": 1, "7 to 156": 34}, "modes_that_carry_the_most_heat": [{"branch": 2, "at": "q = (0, 0, 1/5)", "equivalent_wavevectors": 2, "frequency_cm-1": 27, "speed_km_per_s": 3.5, "lifetime_ps": 31, "percent_of_heat": 5.7}, {"branch": 2, "at": "q = (1/5, 0, 0)", "equivalent_wavevectors": 2, "frequency_cm-1": 29, "speed_km_per_s": 3.7, "lifetime_ps": 21, "percent_of_heat": 4.5}, {"branch": 1, "at": "q = (0, 0, 1/5)", "equivalent_wavevectors": 2, "frequency_cm-1": 25, "speed_km_per_s": 3.3, "lifetime_ps": 25, "percent_of_heat": 3.9}, {"branch": 1, "at": "q = (0, 1/3, 0)", "equivalent_wavevectors": 2, "frequency_cm-1": 40, "speed_km_per_s": 3.1, "lifetime_ps": 14, "percent_of_heat": 3.5}, {"branch": 1, "at": "q = (0, 1/3, 1/5)", "equivalent_wavevectors": 4, "frequency_cm-1": 44, "speed_km_per_s": 3.0, "lifetime_ps": 8.8, "percent_of_heat": 3.1}, {"branch": 2, "at": "q = (0, 1/3, 0)", "equivalent_wavevectors": 2, "frequency_cm-1": 42, "speed_km_per_s": 3.3, "lifetime_ps": 9.5, "percent_of_heat": 2.8}, {"branch": 2, "at": "q = (0, 1/3, 1/5)", "equivalent_wavevectors": 4, "frequency_cm-1": 48, "speed_km_per_s": 3.2, "lifetime_ps": 7.0, "percent_of_heat": 2.8}, {"branch": 3, "at": "q = (1/5, 0, 0)", "equivalent_wavevectors": 2, "frequency_cm-1": 46, "speed_km_per_s": 5.5, "lifetime_ps": 5.8, "percent_of_heat": 2.8}], "heat_capacity_weighted_anharmonic_linewidth_percent_of_frequency": 3.1, "cubic_forces_at_classical_thermal_displacements_percent_of_harmonic": 19, "four_phonon_percent_of_heat_carrying_phonons_scattering": 14, "tunnelling_percent_of_conductivity": 34}, "ground_state": {"method": "r²SCAN", "program": "dft", "energy_above_hull_meV_per_atom": 0, "magnetic_order": "none"}, "notes_on_the_results": {"notes": ["The conductivity would be 13% higher without four-phonon scattering, and unchanged in the relaxation-time approximation.", "Our own correction for the longest sound waves, which phono3py's mesh samples poorly, gives 12% of the conductivity.", "The grains' walls are taken to scatter every phonon. The conductivity in grains includes 0.72 W/(m K) of tunnelling, which was calculated again with the walls' scattering added to the modes' widths. The values by axis within one grain include tunnelling.", "Tunnelling isn't calculated again for the mean values without four-phonon scattering and with one isotope of each element, but is held at 0.72 W/(m K).", "By the fitted force constants, the lowest optical mode at Γ is 66 cm⁻¹, moving the atoms mostly along c, with 86% of its kinetic energy on Ba and 11% on O; and the lowest mode of the waves that double the cell, at q = (1/2, 0, 0), is 48 cm⁻¹, moving the atoms mostly along c, with 48% of its kinetic energy on Ba, 32% on O (10% on O2) and 12% on Si (11% on Si1). A mode can be low because its atoms are heavy, so these shares needn't show which atom is held most loosely.", "A separate calculation of its harmonic spectrum, by frozen waves, found no imaginary mode at its own wavevectors."]}, "run_times": {"this_property": ["Drawing of randomly displaced supercells: 9 s on 4 vCPUs (Intel Xeon).", "r²SCAN single point, 74 runs: from 7 s (208 atoms, 1 k-point) to 2.5 min (260 atoms, 4 k-points) on 16 vCPUs, summing to 36 min.", "r²SCAN DFPT permittivity and Born charges with their ground state (52 atoms, 16 k-points, further k-points of its own for the field's response): 56 s on 16 vCPUs (Intel Xeon).", "phono3py and FourPhonon, phonon Boltzmann transport with three-phonon scattering and randomly sampled four-phonon processes, after a fit of force constants to given forces (52 atoms, 75 three-phonon q-points): 22 min on 16 vCPUs (AMD EPYC).", "Together these used 16 vCPU-hours."]}}